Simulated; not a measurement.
{"formula": "ThPuBr5", "space_group": "P2_1/m", "property": "electric field gradients and quadrupole couplings", "method": {"name": "r²SCAN+rVV10", "program": "dft", "known_error": "In our tests on 74 crystals, none a known magnet or with a U, 83 quadrupole couplings lay typically 10% from the measured ones, but small ones can be far off, and in four salts with nearly degenerate d orbitals Fe's Mössbauer splittings were mostly 1.6 to 3 times too large."}, "notes": ["The gradients are for atoms at rest. Vzz is the tensor's principal value of largest size. A coupling is the size of eQVzz/h, for the isotope's tabulated quadrupole moment Q (Stone, IAEA, INDC(NDS)-0833, 2021). A site's number counts its element's sites in the structure's order.", "Spin–orbit coupling is left out, which can move the gradients at and beside Th and Pu. In our tests it moved some heavy elements' by next to nothing, and Bi's in Bi₂Se₃ by over half.", "We haven't compared a gradient at Th with measurement, so the known error doesn't cover it.", "The gradients are those of the magnetic state, whose order, uneven filling of the orbitals or slight distortion can give a site a gradient or an asymmetry that the structure's symmetry forbids. Where it makes a site's atoms differ, the largest is given. An NQR line leaves out the hyperfine field of that order, which would split it.", "The remaining notes are on the crystal's structure and ground state.", "A partly filled 5f shell has several states in r²SCAN, and a calculation can end in one that is up to 0.1 eV per atom above the lowest, with another gap and another ranking of the magnetic orders. In our tests, r²SCAN's volumes for metals with moments on plutonium ran from 6% too small to 10% too large.", "The ground state's moments on plutonium are the spins alone, without the orbital moments that spin–orbit coupling brings. The real moments on plutonium, and their order, may be quite different, and in many such metals they vanish.", "DFT can miss strong correlation in the 5f bands of plutonium, so the real states at the Fermi level may be quite different.", "Without a U, r²SCAN+rVV10 can turn an insulating oxide or halide with moments into a metal.", "r²SCAN+rVV10 can give a metal moments that are too large, or that the real one lacks, and can choose the wrong order."], "caution": "Some of these results are doubtful; see the notes after them.", "structure": {"cell": {"a": 7.802, "b": 3.928, "c": 13.701, "beta": 88.57}, "sites": [["Th", "2e", 0.057, 0.25, 0.1683], ["Pu", "2e", 0.5719, 0.25, 0.6525], ["Br", "2e", 0.1637, 0.25, 0.9405], ["Br", "2e", 0.2998, 0.25, 0.4952], ["Br", "2e", 0.6812, 0.25, 0.2629], ["Br", "2e", 0.6533, 0.25, 0.8695], ["Br", "2e", 0.9537, 0.25, 0.6676]], "relaxed_in": "r²SCAN+rVV10", "starting_structure": "a calculated one from the Alexandria database"}, "values": {"sites": {"Th": {"Vzz_1e21_V_per_m2": -15.9, "asymmetry": 0.88, "isotope": "229Th", "quadrupole_coupling_size_MHz": 1196, "highest_NQR_line_MHz": 322}, "Pu": {"Vzz_1e21_V_per_m2": null}, "Br1": {"Vzz_1e21_V_per_m2": 8.82, "asymmetry": 0.8, "Vzz_axis": "at 47° to its shortest bond (to Th)", "isotope": "79Br", "quadrupole_coupling_size_MHz": 65.8, "highest_NQR_line_MHz": 36.2}, "Br2": {"Vzz_1e21_V_per_m2": 6.43, "asymmetry": 0.85, "Vzz_axis": "along c", "isotope": "79Br", "quadrupole_coupling_size_MHz": 48.0, "highest_NQR_line_MHz": 26.7}, "Br3": {"Vzz_1e21_V_per_m2": 17.5, "asymmetry": 0.75, "Vzz_axis": "towards a neighbouring Th", "isotope": "79Br", "quadrupole_coupling_size_MHz": 131, "highest_NQR_line_MHz": 71.2}, "Br4": {"Vzz_1e21_V_per_m2": -5.27, "asymmetry": 0.19, "Vzz_axis": "along c (towards a neighbouring Pu)", "isotope": "79Br", "quadrupole_coupling_size_MHz": 39.3, "highest_NQR_line_MHz": 19.8}, "Br5": {"Vzz_1e21_V_per_m2": -5.61, "asymmetry": 0.05, "Vzz_axis": "at 82° to its shortest bond (to Th)", "isotope": "79Br", "quadrupole_coupling_size_MHz": 41.9, "highest_NQR_line_MHz": 20.9}}}, "ground_state": {"method": "r²SCAN+rVV10", "program": "dft", "energy_above_hull_meV_per_atom": 39, "magnetic_order": "antiferromagnetic"}, "notes_on_the_results": {"notes": ["In 10²¹ V/m², Vzz comes out as +19.7 (asymmetry 0.35) at Pu. That isn't given as a value, since the f shell may be partly filled, and this calculation can't be relied on for which of its orbitals are filled.", "By Löwdin's projections, Br1's p orbital along the axis of Vzz holds 1.70 electrons, and the two across it 1.79 each on average; Br2's p orbital along the axis of Vzz holds 1.72 electrons, and the two across it 1.78 each on average; Br3's p orbital along the axis of Vzz holds 1.68 electrons, and the two across it 1.82 each on average. These counts move charge from anions to cations, so they compare only between sites with like neighbours, and to about 0.03 electron. In our tests an imbalance of under 0.2 electron followed the gradient poorly.", "At Th, a coarser mesh of k-points may change the gradient by up to a quarter, or by 0.04 × 10²¹ V/m² where it is small.", "Where the asymmetry is near 1, Vzz's sign and axis say little.", "The remaining notes are on the crystal's structure and ground state.", "The crystal's relaxation moved far from the starting structure.", "The crystal's strongest bonds, judged by their lengths, formed layers before its relaxation, and now form a three-dimensional network."]}, "run_times": {"this_property": ["r²SCAN+rVV10 single point with electric field gradients, 2 runs (28 atoms, spin-polarised): 4.8 min (64 k-points) and 14 min (132 k-points) on 16 vCPUs (Intel Xeon).", "r²SCAN+rVV10 single point (28 atoms, 112 k-points, spin-polarised): 4.4 min on 16 vCPUs (AMD EPYC).", "Together these used 6.1 vCPU-hours."]}}